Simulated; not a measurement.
{"formula": "BN", "space_group": "P6_3mc", "property": "refractive index and optical absorption", "method": {"name": "r²SCAN by independent particles, moved to HSE06's gap, without excitons, local fields, phonons or spin–orbit coupling", "program": "dft", "known_error": "In our tests on 54 crystals with direct gaps over 1.2 eV, it missed the refractive index measured below the gap by 3% on average, while Abbe numbers were about a quarter too high, and absorption near the edge was often only half the measured."}, "notes": ["The onsets share the error of HSE06's gap. In our tests on 19 crystals other than halides to which it gave over 6 eV, HSE06 missed the measured gap, mostly an edge of absorption, by 0.65 eV on average, and was usually too narrow.", "Coordinates of k are in the reciprocal axes of the conventional cell.", "The remaining notes are on the crystal's structure and ground state.", "The gap in r²SCAN is typically 20 to 30% too narrow, by our tests."], "structure": {"cell": {"a": 2.544, "c": 4.208}, "sites": [["B", "2b", "1/3", "2/3", 0], ["N", "2b", "1/3", "2/3", 0.3746]], "relaxed_in": "r²SCAN", "starting_structure": "a calculated one from the Materials Project"}, "values": {"refractive_index_at_long_wavelengths": 2.05, "electronic_permittivity": 4.21, "refractive_index_at_589_nm": 2.07, "refractive_index_at_589_nm_by_polarisation": {"across c": 2.06, "along c": 2.09}, "birefringence_at_long_wavelengths": 0.031, "birefringence_at_589_nm": 0.032, "abbe_number": 92, "onset_of_direct_absorption_at_1_per_μm_eV": 10.08, "onset_above_band_gap_eV": 3.55, "onset_of_direct_absorption_at_10_per_μm_eV": 10.25, "direct_absorption_at_589_nm_per_μm": 0, "efficiency_of_an_ideal_solar_cell_0.5_μm_thick_by_direct_absorption_percent": 0.0}, "measured": ["Measured on BN (phase not stated): electronic permittivity 4.5.", "Measured on BN (cubic): electronic permittivity 4.5 (polycrystal, 298 K, hot-pressed compact of crystallites, infrared reflectivity oscillator analysis).", "Measured on BN (zincblende, F-43m): refractive index 2.1 (300 K).", "Measured on BN (hexagonal layered (hBN), P63/mmc): refractive index 2.75 (single crystal, at 250 nm, in the basal plane, imaging spectroscopic ellipsometry).", "Measured on BN (phase not stated): refractive index 2.05 (along c, at 540-3540 GHz).", "Measured on BN (zincblende, F-43m): refractive index 2.117 (visible range).", "Measured on BN (hexagonal (h-BN), P63/mmc): refractive index 2.1 (in the basal plane).", "Measured on BN (cubic, F-43m): refractive index 2.12.", "Measured on BN (hexagonal, P63/mmc): refractive index 2.2 (in the basal plane, about 540-590 nm where possible).", "Measured on BN (hexagonal layered (hBN), P63/mmc): size of the birefringence 0.9 (single crystal, at 250 nm, optically negative, imaging spectroscopic ellipsometry)."], "ground_state": {"method": "r²SCAN", "program": "dft", "energy_above_hull_meV_per_atom": 78, "magnetic_order": "none"}, "notes_on_the_results": {"notes": ["Every transition is moved up by 0.96 eV, which makes the least direct gap 9.95 eV, as in HSE06. The band gap in HSE06 is 6.53 eV, and without phonons nothing is absorbed between the two.", "The transition across r²SCAN's least direct gap, at a point near k = (0.12, 0, 0), is weak: its Kane energy 2|p|²/m is 0.04 eV, as a mean over polarisations (0.07 across c and 0.00 along c). The first transition at that point whose mean Kane energy is 1 eV or more lies 0.26 eV higher.", "The polarisations' onsets lie close together: their spread, from where one reaches 1 per μm to where all do, is 0.06 eV.", "Up to 17 eV, the mean ε₂, smoothed, has a peak of 16 at 12.4 eV.", "The remaining notes are on the crystal's structure and ground state.", "The crystal lies 78 meV per atom above another structure of this formula, a measured one (COD 9008997) in space group P6_3/mmc, whose strongest bonds, judged by their lengths, form layers."]}, "run_times": {"this_property": ["HSE06 single point with band energies, 2 runs (4 atoms, 320 k-points, bands at 1 k-point): 4 to 6 s each on 16 vCPUs.", "r²SCAN single point with independent-particle optics, 2 runs (4 atoms, 847 k-points): 2 s (1 k-point for the optics, 8 empty bands) and 10 s (10 empty bands) on 4 vCPUs (AMD EPYC).", "Together these used 3.5 vCPU-minutes."]}}